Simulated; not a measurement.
{"formula": "BaTm2ZnO5", "space_group": "Pnma", "property": "orbital make-up of the electronic states", "method": {"name": "r²SCAN, with Löwdin's projections of the states", "program": "our DFT code", "known_error": "In our tests on 61 crystals, our DFT code and VASP agreed within 0.05 eV on a centre and 1 point on a share nine times in ten, but another choice of orbitals often changes a share by 10 to 60% of itself, and typically moves a centre by 0.1 eV, or by 0.3 for an early metal's d and 0.7 for a metal's p."}, "notes": ["Our DFT code projects the states on free atoms' orbitals, made orthogonal by Löwdin's method, and our own script averages over energy, so counts and shares are approximate.", "A shell's centre is the mean energy of the middle 80% of its filled states, over all its element's atoms, and its marks are the means around their 10% and 90% points. Its count includes its share of the bonds, so a formally empty shell has one too.", "What a shell has below the lowest energy that is counted, as in the 2s bands of N, O and F, is left out, so its count can be short.", "In our tests against measurement (in arXiv:1505.05245 and arXiv:2007.11150), r²SCAN put the d states of Zn and Cd 1.6 to 3.2 eV too high.", "Energies are from the valence-band top, and states are counted down to −12 eV, or −17 for Ba 5p and Zn 3d. A shell may have gaps between its marks, so its centre is a mean and needn't be a level. Weight in a distant band can pull a mark far out, and the centre too.", "The shares of the highest filled and the lowest empty state are means over any states that are degenerate with them. Those within 0.3 eV can differ, since a flatter band nearby can outweigh that state.", "The rest of the states lies in shells that aren't named, such as most elements' outer s, or in no orbital, as between the atoms. At the lowest empty state it is so large that the named shells are a poor description. Most metals' empty p shells aren't projected on, so their neighbours' counts and shares take in part of that weight.", "The empty d shell of Ba is projected on for the shares, and not for the counts.", "The d shells of Ba and Tm are wide enough to take in part of the neighbours' states, so their weight in the filled states can be too high.", "These states are calculated without spin–orbit coupling, which would split Ba 5p.", "The remaining notes are on the crystal's structure and ground state.", "Tm is calculated as trivalent, with its 4f electrons held in the core, so their moment and levels are left out. Its PAW file is pslibrary's, regenerated with an added f projector that was set by agreement with VASP.", "Tm's empty 4f level may really lie below the conduction band, and narrow the gap.", "The gap in r²SCAN is usually too narrow, unless a real 4f level lies inside it."], "structure": {"cell": {"a": 12.168, "b": 5.64, "c": 6.968}, "sites": [["Ba", "4c", 0.1008, 0.25, 0.0781], ["Tm", "4c", 0.2079, 0.25, 0.6213], ["Tm", "4c", 0.4256, 0.25, 0.9012], ["Zn", "4c", 0.349, 0.25, 0.3092], ["O", "4c", 0.3979, 0.25, 0.5787], ["O", "8d", 0.0659, 0.5006, 0.6639], ["O", "8d", 0.2246, 0.5004, 0.3617]], "relaxed_in": "r²SCAN", "starting_structure": "a measured one from the Crystallography Open Database"}, "values": {"filled_shells": {"Ba 5p": {"electrons_per_atom": 5.9, "centre_eV": -11.33, "lower_mark_eV": -11.6, "upper_mark_eV": -10.2}, "Tm 5d": {"electrons_per_atom": 1.3, "centre_eV": -3.01, "lower_mark_eV": -5.4, "upper_mark_eV": -1.4}, "Zn 3d": {"electrons_per_atom": 9.9, "centre_eV": -5.16, "lower_mark_eV": -5.6, "upper_mark_eV": -2.6}, "O 2p": {"electrons_per_atom": 5.1, "centre_eV": -2.19, "lower_mark_eV": -4.5, "upper_mark_eV": -0.8}}, "shares_within_0.3_eV_of_the_valence_band_top_percent": {"O 2p": 83, "Zn 3d": 13, "Tm 5d": 1, "the rest": 2}, "shares_within_0.3_eV_of_the_conduction_band_bottom_percent": {"Tm 5d": 42, "Ba 5d": 27, "O 2p": 12, "Zn 3d": 1, "the rest": 19}, "shares_of_the_highest_filled_state_percent": {"O 2p": 84, "Zn 3d": 14, "the rest": 2}, "shares_of_the_lowest_empty_state_percent": {"Tm 5d": 30, "Ba 5d": 15, "O 2p": 11, "Zn 3d": 1, "the rest": 44}}, "ground_state": {"method": "r²SCAN", "program": "our DFT code", "energy_above_hull_meV_per_atom": 3, "magnetic_order_without_4f_moments": "none"}, "notes_on_the_results": {"notes": ["The highest energy at which Ba 5p holds most of the states is −10.99 eV, and the next band begins 5.20 eV above that."]}, "run_times": {"this_property": ["Our DFT code, r²SCAN single point with density of states, 2 runs (36 atoms, 60 k-points, 400-point k-mesh for the density of states): 84 to 89 s each on 16 vCPUs (AMD EPYC).", "Of these, the runs added for the analysis of the shells (methods run: r²SCAN) used 24 vCPU-minutes.", "Of these, the runs added for the analysis of the band edges (methods run: r²SCAN) used 22 vCPU-minutes.", "A calculation may also rest on runs that weren't added for it."]}}